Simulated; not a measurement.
{"formula": "K2Zn(CN)4", "space_group": "Fd-3m", "property": "the elastic constants, and the bulk, shear and Young's moduli, in a hybrid", "method": {"name": "small strains in a hybrid, starting from the crystal as relaxed in HSEsol", "program": "dft", "run_in": "HSEsol", "as_run": ["The DFT code strained the relaxed crystal in HSEsol. Its stresses are corrected for a coarse k-mesh by runs of r²SCAN."], "in_general": "The crystal is strained slightly along each independent direction, in the hybrid that relaxed it and its own magnetic order. Each cell's atoms are relaxed on a coarse k-mesh, and r²SCAN's change of stress on a fine one corrects for that, except in a magnetic or correlated insulator, or where a strain nearly closes r²SCAN's gap. The moduli are Hill's means at 0 K. The DFT code relaxes the crystal and each strained cell's atoms, and gives the stresses. Our own scripts combine them and fit the constants."}, "notes": ["The DFT code strained the relaxed crystal in HSEsol. Its stresses are corrected for a coarse k-mesh by runs of r²SCAN."], "structure": {"origin_choice": 2, "cell": {"a": 12.457}, "sites": [["K", "16c", 0, 0, 0], ["Zn", "8b", 0.375, 0.375, 0.375], ["C", "32e", 0.2825, 0.2825, 0.2825], ["N", "32e", 0.2289, 0.2289, 0.2289]], "relaxed_in": "HSEsol", "starting_structure": "a calculated one from the Materials Project"}, "values": {"bulk_modulus_in_GPa": 19, "shear_modulus_in_GPa": 5, "Young's_modulus_in_GPa": 13}, "notes_on_the_results": {"notes": ["Elastic constants in GPa (atoms relaxed under strains of about 1%): C₁₁ = 26.9, C₁₂ = 14.4, C₄₄ = 3.8.", "A polycrystal, by Hill's mean: bulk modulus 18.5 GPa, shear modulus 4.7 GPa, Young's modulus 12.9 GPa, Poisson's ratio 0.38.", "Held at the hybrid's lattice and not its own, and with its atoms relaxed, r²SCAN gives a bulk modulus of 20.2 GPa and a shear modulus of 4.1 GPa."]}, "run_times": {"this_calculation": ["r²SCAN relaxation in a fixed cell for the elastic constants, 3 runs (22 atoms, 4×4×4 k-mesh): from 16 s (4 steps) to 22 s (5 steps) on 16 vCPUs, summing to 58 s.", "HSEsol relaxation in a fixed cell for the elastic constants, 2 runs (22 atoms, 2×2×2 k-mesh, 3 steps): 71 to 92 s each on 16 vCPUs (AMD EPYC).", "r²SCAN single point for the elastic constants, 4 runs (22 atoms): from 11 s (2×2×2 k-mesh) to 21 s (4×4×4 k-mesh) on 4 vCPUs (Intel Xeon), summing to 64 s.", "Together these used 63 vCPU-minutes."]}}